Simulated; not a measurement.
{"material": "amorphous Si₃₆N₂₃H₂₁C₂₀ at 2.176 g/cm³", "family": "covalent amorphous films", "design": {"base": "Si", "second": "N", "second_percent": 23, "third": "C", "third_percent": 20, "fourth": "H", "fourth_percent": 21, "packing": 83}, "nominal_atomic_percent": {"C": 20.0, "H": 21.0, "N": 23.0, "Si": 36.0}, "method": "One cell of this glass, which learned potentials quenched from the melt and DFT then relaxed. One cell's values scatter about the glass's. Springs hindered gas molecules from forming while it was hot, and where there is Si they also hinder any O from bonding to C or H. The density is an input. So fast a quench leaves far more dangling bonds than a real film has, and the composition may really crystallise or unmix. VASP then calculated the cells in r²SCAN+rVV10 at one k-point, without spin. A cell counts as relaxed if no force is over 0.15 eV/Å. A learned potential proposes how the ions follow a strain or a field, and directions in which it slides are pinned. That can leave one cell's modulus a fifth too high. The moduli are Voigt's averages, an upper bound. Neighbours are counted within 0.4 Å of the sum of their covalent radii but not across four-membered rings, and their means are over the atoms other than hydrogen. The mean bond length averages each kind of bond's median, and leaves out bonds to hydrogen. The formation energy is from the elements' crystals and molecules, whose runs had their own cutoff and k-meshes, with no correction. The electrons' responses are plain r²SCAN's. The spectrum is of independent electrons on a finer mesh, with the empty bands raised by HSE06's shift. The index is at 633 nm, from ε∞ in a finite field, with that spectrum's dispersion. A defect's absorption can pull a cell's index below √ε∞.", "check_against_measurements": {"summary": "Against measurements on deposited films, at their measured densities, this method's mean error, and its root-mean-square error in a change, were: Young's modulus 15% high and 31% (9 cases, and 4 with no value); index 31% high and 76% (10 cases, and 7 with no value); dielectric constant κ 4% low and 23% (13 cases, and 1 with no value). Over amorphous materials of all sorts, they were 1% high and 2% for 50 bond lengths, and 1% high and 13% for 53 coordination numbers. The index did no better than predicting no change. No formation energy or thermal conductivity was compared.", "properties": {"Young's modulus": {"bar": "missed, with an error in a change of 31%, against a bar of 22% and 143% for predicting no change", "least_change_taken_as_resolved": "37%"}, "dielectric constant κ": {"bar": "missed, with an error in a change of 23%, against a bar of 15% and 40% for predicting no change", "least_change_taken_as_resolved": "27%"}, "mean bond length": {"bar": "missed, with an error in a change of 2.7% among films, against a bar of 2% and 22% for predicting no change", "least_change_taken_as_resolved": "4%"}, "mean coordination number": {"bar": "missed, with an error in a change of 13% (15% among films), against a bar of 10% and 69% for predicting no change", "least_change_taken_as_resolved": "17%"}}, "failed": {"refractive index": "an error in a change of 76%, against a bar of 3.5% and 18% for predicting no change"}}, "atoms_in_the_cell": {"C": 24, "H": 25, "N": 27, "Si": 43}, "density_g_per_cm3": 2.176, "youngs_modulus_gpa": 129.582, "mean_coordination": 3.638, "mean_bond_length_angstrom": 1.839, "formation_energy_ev_per_atom": -0.343, "pressure_gpa": -5.88, "static_dielectric_constant": 7.431, "refractive_index": 2.141, "bulk_modulus_gpa": 63.184, "shear_modulus_gpa": 55.941, "electronic_dielectric_constant": 4.283, "hse06_gap_between_levels_at_gamma_ev": 2.51, "failures": [], "structure_from_the_learned_potential": {"cubic_cell_side_angstrom": 11.317, "positions_angstrom": {"C": [[2.639, 10.826, 9.523], [2.917, 10.45, 10.903], [2.6, 2.245, 6.892], [10.733, 11.185, 9.264], [4.48, 0.473, 5.926], [0.228, 9.16, 3.917], [10.573, 1.491, 6.526], [3.917, 7.965, 1.051], [4.692, 6.96, 8.238], [10.186, 8.17, 10.512], [1.658, 4.429, 1.898], [1.888, 7.634, 9.712], [8.797, 1.989, 9.261], [2.459, 4.852, 8.237], [4.437, 6.539, 5.058], [7.137, 6.333, 6.224], [0.439, 9.888, 6.939], [7.581, 7.781, 8.799], [10.97, 1.931, 0.478], [8.803, 4.534, 8.103], [10.182, 7.057, 7.579], [1.809, 7.073, 6.627], [3.941, 2.882, 4.086], [5.879, 10.343, 1.326]], "H": [[4.399, 2.92, 11.016], [3.484, 2.912, 3.09], [4.798, 7.635, 0.492], [4.37, 5.776, 2.595], [7.509, 7.189, 2.903], [9.067, 4.131, 10.903], [5.411, 0.969, 5.618], [6.505, 9.857, 6.755], [9.473, 7.464, 4.637], [7.413, 5.517, 5.554], [1.706, 3.804, 10.816], [4.942, 2.475, 3.908], [6.373, 4.483, 10.828], [10.155, 2.546, 0.879], [8.436, 6.013, 10.709], [5.106, 6.985, 4.319], [6.981, 0.483, 3.627], [8.941, 10.425, 7.201], [9.066, 4.225, 5.158], [5.007, 6.291, 9.06], [9.48, 10.5, 5.153], [7.149, 7.261, 5.645], [8.197, 8.62, 8.432], [7.222, 0.101, 8.153], [7.821, 2.248, 6.611]], "N": [[11.129, 5.677, 3.997], [1.549, 0.569, 4.866], [2.987, 9.336, 5.411], [6.608, 3.795, 10.123], [2.571, 1.709, 1.193], [4.675, 2.485, 8.459], [0.067, 3.138, 4.196], [8.342, 9.693, 3.011], [2.857, 10.227, 2.429], [8.15, 10.554, 10.467], [10.377, 10.252, 0.814], [11.283, 4.589, 6.616], [2.417, 7.498, 3.419], [10.541, 0.521, 3.249], [0.431, 2.662, 8.981], [5.664, 9.469, 9.935], [5.991, 0.949, 10.249], [11.298, 5.415, 9.463], [7.686, 8.218, 0.518], [4.675, 4.449, 6.511], [2.334, 5.356, 1.339], [5.651, 9.301, 6.86], [9.991, 7.643, 2.125], [2.203, 4.746, 5.01], [1.191, 8.448, 1.11], [3.733, 11.303, 8.933], [5.322, 9.704, 3.852]], "Si": [[3.672, 3.614, 7.615], [1.683, 8.931, 2.716], [4.482, 9.546, 2.195], [5.296, 6.1, 6.632], [10.513, 4.408, 5.064], [9.012, 2.587, 7.435], [1.56, 5.241, 6.539], [4.817, 10.919, 10.394], [9.823, 10.105, 10.482], [0.129, 7.175, 9.598], [1.098, 4.484, 3.699], [0.948, 1.76, 7.553], [2.484, 8.552, 11.229], [4.626, 9.967, 5.486], [10.645, 7.36, 3.737], [2.192, 0.05, 1.237], [3.928, 4.619, 4.951], [6.711, 10.483, 2.989], [10.441, 5.272, 7.957], [3.962, 1.129, 7.624], [1.174, 4.18, 9.393], [1.357, 2.766, 0.883], [3.045, 1.535, 5.231], [10.583, 1.657, 9.9], [8.445, 7.462, 10.475], [0.265, 8.029, 7.078], [11.167, 0.31, 1.538], [2.803, 6.796, 8.356], [9.875, 10.286, 3.745], [6.846, 9.623, 11.287], [10.261, 11.066, 7.324], [10.823, 8.551, 0.902], [8.302, 6.464, 7.65], [5.8, 8.486, 8.458], [5.408, 2.554, 10.015], [1.397, 10.145, 5.289], [8.284, 3.729, 9.716], [1.074, 10.908, 8.475], [3.256, 6.635, 2.134], [7.544, 0.566, 9.53], [2.89, 7.587, 5.12], [11.3, 1.442, 4.623], [8.321, 8.165, 2.153]]}}, "structure_relaxed_by_dft": {"cubic_cell_side_angstrom": 11.317, "positions_angstrom": {"C": [[2.643, 10.822, 9.53], [2.894, 10.443, 10.909], [2.615, 2.243, 6.903], [10.738, 11.174, 9.258], [4.48, 0.465, 5.923], [0.227, 9.159, 3.913], [10.575, 1.511, 6.521], [3.912, 7.957, 1.031], [4.695, 6.959, 8.224], [10.171, 8.166, 10.51], [1.64, 4.403, 1.888], [1.864, 7.686, 9.66], [8.804, 1.988, 9.267], [2.458, 4.849, 8.236], [4.453, 6.538, 5.029], [7.157, 6.368, 6.203], [0.464, 9.898, 6.926], [7.575, 7.759, 8.817], [10.965, 1.91, 0.479], [8.801, 4.531, 8.095], [10.209, 7.054, 7.599], [1.821, 7.065, 6.616], [3.951, 2.887, 4.077], [5.857, 10.351, 1.297]], "H": [[4.396, 2.958, 11.035], [3.473, 2.926, 3.087], [4.782, 7.602, 0.468], [4.36, 5.755, 2.574], [7.49, 7.178, 2.947], [9.101, 4.15, 10.901], [5.428, 0.943, 5.626], [6.418, 9.994, 6.862], [9.481, 7.487, 4.679], [7.425, 5.58, 5.49], [1.761, 3.841, 10.835], [4.946, 2.464, 3.883], [6.393, 4.509, 10.834], [10.143, 2.522, 0.883], [8.461, 5.988, 10.73], [5.121, 6.996, 4.294], [6.955, 0.509, 3.62], [8.944, 10.467, 7.166], [9.038, 4.227, 5.187], [5.011, 6.274, 9.038], [9.478, 10.481, 5.156], [7.131, 7.319, 5.653], [8.196, 8.604, 8.456], [7.213, 0.116, 8.152], [7.821, 2.223, 6.615]], "N": [[11.119, 5.677, 4.016], [1.554, 0.577, 4.864], [2.993, 9.326, 5.39], [6.63, 3.796, 10.151], [2.559, 1.688, 1.193], [4.683, 2.493, 8.474], [0.058, 3.148, 4.204], [8.322, 9.704, 2.994], [2.851, 10.202, 2.394], [8.148, 10.548, 10.47], [10.387, 10.239, 0.807], [11.285, 4.577, 6.623], [2.415, 7.491, 3.399], [10.546, 0.517, 3.249], [0.454, 2.641, 9.004], [5.671, 9.467, 9.947], [6.002, 0.97, 10.277], [0.0, 5.414, 9.48], [7.672, 8.201, 0.536], [4.671, 4.471, 6.509], [2.312, 5.337, 1.331], [5.64, 9.322, 6.881], [9.973, 7.642, 2.145], [2.211, 4.736, 4.996], [1.175, 8.408, 1.104], [3.744, 11.315, 8.966], [5.318, 9.708, 3.818]], "Si": [[3.684, 3.625, 7.625], [1.665, 8.921, 2.697], [4.474, 9.514, 2.173], [5.312, 6.114, 6.617], [10.493, 4.404, 5.081], [9.011, 2.586, 7.435], [1.567, 5.225, 6.535], [4.835, 10.921, 10.458], [9.825, 10.094, 10.478], [0.116, 7.177, 9.595], [1.086, 4.494, 3.7], [0.944, 1.755, 7.545], [2.466, 8.554, 11.211], [4.631, 9.959, 5.473], [10.641, 7.36, 3.757], [2.202, 0.027, 1.209], [3.938, 4.614, 4.936], [6.699, 10.508, 2.97], [10.453, 5.261, 7.972], [3.972, 1.131, 7.634], [1.195, 4.172, 9.419], [1.335, 2.739, 0.887], [3.054, 1.54, 5.228], [10.581, 1.646, 9.91], [8.44, 7.443, 10.492], [0.292, 8.031, 7.068], [11.173, 0.295, 1.541], [2.803, 6.796, 8.341], [9.865, 10.282, 3.741], [6.858, 9.611, 11.285], [10.279, 11.083, 7.319], [10.807, 8.53, 0.903], [8.321, 6.481, 7.636], [5.797, 8.482, 8.474], [5.413, 2.573, 10.034], [1.409, 10.144, 5.273], [8.303, 3.735, 9.722], [1.08, 10.877, 8.476], [3.244, 6.621, 2.115], [7.543, 0.568, 9.539], [2.891, 7.573, 5.098], [11.289, 1.45, 4.622], [8.3, 8.149, 2.175]]}}, "run_times": ["melt and quenches on learned NEPs in LAMMPS, and an anneal on PET-MAD-S 1.6, 6 runs (117 to 119 atoms): 3,265 to 6,068 s each on 4 vCPUs (AMD EPYC, Intel Xeon).", "r²SCAN+rVV10 relaxation in VASP, 6 runs (117 to 119 atoms): 298 to 1,849 s each on 16 vCPUs (AMD EPYC, Intel Xeon).", "r²SCAN response to a field in VASP, 4 runs (117 to 119 atoms): 763 to 2,461 s each on 16 vCPUs (AMD EPYC, Intel Xeon).", "r²SCAN response to a field in VASP (again, by damped steps, as the Born charges had missed their sum rule), 3 runs (117 to 119 atoms): 1,363 to 3,384 s each on 16 vCPUs (AMD EPYC, Intel Xeon).", "r²SCAN+rVV10 force constants in VASP, 4 runs (117 to 119 atoms): 525 to 1,214 s each on 16 vCPUs (AMD EPYC, Intel Xeon).", "r²SCAN+rVV10 elastic constants in VASP, 6 runs (117 to 119 atoms): 884 to 1,805 s each on 16 vCPUs (AMD EPYC, Intel Xeon).", "HSE06 levels in VASP, 4 runs (117 to 119 atoms): 138 to 283 s each on 16 vCPUs (AMD EPYC).", "r²SCAN optical spectrum in VASP, 4 runs (117 to 119 atoms): 431 to 720 s each on 16 vCPUs (AMD EPYC, Intel Xeon)."]}